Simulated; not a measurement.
{"formula": "YTiMnGe2", "space_group": "I-4m2", "property": "orbital make-up of the electronic states", "method": {"name": "r²SCAN, with Löwdin's projections of the states", "program": "our DFT code", "known_error": "In our tests on 61 crystals, our DFT code and VASP agreed within 0.05 eV on a centre and 1 point on a share nine times in ten, but another choice of orbitals often changes a share by 10 to 60% of itself, and typically moves a centre by 0.1 eV, or by 0.3 for an early metal's d and 0.7 for a metal's p."}, "notes": ["Our DFT code projects the states on free atoms' orbitals, made orthogonal by Löwdin's method, and our own script averages over energy, so counts and shares are approximate.", "A shell's centre is the mean energy of the middle 80% of its filled states, over all its element's atoms, and its marks are the means around their 10% and 90% points. Its count includes its share of the bonds, so a formally empty shell has one too.", "Energies are from the Fermi level, and states are counted down to −12 eV, or −17 for Y 4d, Ti 3d, Ge 4s and Ge 4p. A shell may have gaps between its marks, so its centre is a mean and needn't be a level. Weight in a distant band can pull a mark far out, and the centre too.", "Densities of states are of both spins, and are converged to about 5%, except beside narrow peaks and in dips. Those at the Fermi level are averaged over about 0.1 eV, so beside a steep edge they take in its tail.", "The rest of the states lies in shells that aren't named, such as most elements' outer s, or in no orbital, as between the atoms. Most metals' empty p shells aren't projected on, so their neighbours' counts and shares take in part of that weight.", "The d shell of Y is wide enough to take in part of the neighbours' states, so its weight in the filled states and at the Fermi level can be too high.", "The remaining notes are on the crystal's structure and ground state.", "r²SCAN can give a metal moments that are too large, or that the real one lacks, and can choose the wrong order."], "structure": {"cell": {"a": 4.029, "c": 11.423}, "sites": [["Y", "2a", 0, 0, 0], ["Ti", "2c", 0, 0.5, 0.25], ["Mn", "2d", 0, 0.5, 0.75], ["Ge", "4e", 0, 0, 0.3894]], "relaxed_in": "r²SCAN", "starting_structure": "a calculated one from the Alexandria database"}, "values": {"filled_shells": {"Y 4d": {"electrons_per_atom": 2.1, "centre_eV": -2.55, "lower_mark_eV": -7.9, "upper_mark_eV": -0.5}, "Ti 3d": {"electrons_per_atom": 3.0, "centre_eV": -1.55, "lower_mark_eV": -4.5, "upper_mark_eV": -0.3}, "Mn 3d": {"electrons_per_atom": 5.7, "centre_eV": -2.55, "lower_mark_eV": -3.9, "upper_mark_eV": -0.6}, "Ge 4s": {"electrons_per_atom": 1.4, "centre_eV": -9.15, "lower_mark_eV": -10.6, "upper_mark_eV": -5.6}, "Ge 4p": {"electrons_per_atom": 3.3, "centre_eV": -3.01, "lower_mark_eV": -5.6, "upper_mark_eV": -1.0}}, "states_at_the_fermi_level_per_eV_per_atom": 0.44, "mean_states_per_eV_per_atom_in_ranges_from_the_fermi_level": {"−1.5 to 0 eV": 0.65, "−0.3 to 0 eV": 0.51, "0 to 0.3 eV": 0.32, "0 to 1.5 eV": 0.59}, "shares_at_the_fermi_level_percent": {"Ti 3d": 32, "Mn 3d": 31, "Ge 4p": 19, "Y 4d": 12, "Ge 4s": 1, "the rest": 5}, "states_at_the_fermi_level_per_eV_per_atom_of_its_element": {"Y 4d": 0.26, "Ti 3d": 0.7, "Mn 3d": 0.69, "Ge 4s": 0.006, "Ge 4p": 0.21}}, "ground_state": {"method": "r²SCAN", "program": "our DFT code", "energy_above_hull_meV_per_atom": 54, "magnetic_order": "antiferromagnetic"}, "notes_on_the_results": {"notes": ["Within 1.5 eV of the Fermi level the density of states, per eV and atom and averaged over about 0.1 eV, is highest (0.88) at −0.90 eV. Within 1.5 eV of the Fermi level it is lowest (0.30) at +0.15 eV."]}, "run_times": {"this_property": ["Our DFT code, r²SCAN single point with density of states (10 atoms, 243 k-points, 1,536-point k-mesh for the density of states, spin-polarised): 37 s on 16 vCPUs (AMD EPYC)."]}}